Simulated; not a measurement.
{"formula": "Fr2Ga3", "space_group": "I4/mmm", "property": "refractive index and optical absorption", "method": {"name": "r²SCAN with spin–orbit coupling, by independent particles, with the shift that would give HSE06's gap without the coupling, and without excitons, local fields or phonons", "program": "dft", "known_error": "In our tests it missed 15 measured gaps of compounds of Tl, Pb or Bi by 0.4 eV on average, mostly too low, and eight refractive indices were 4% too high."}, "notes": ["Each transition is smeared by 0.1 eV, which limits how well an onset is placed.", "The remaining notes are on the crystal's structure and ground state.", "Nearly all the compounds of Fr from which the hull is built are copies of like elements' compounds, so a missing competing phase is likelier than usual."], "caution": "The crystal's structure or ground state is in some doubt; see the notes after the results.", "values": {"refractive_index_at_long_wavelengths": 4.3, "electronic_permittivity": 18.5, "refractive_index_at_589_nm": 3.97, "refractive_index_at_589_nm_by_polarisation": {"across c": 4.19, "along c": 3.49}, "birefringence_at_long_wavelengths": 0.294, "birefringence_at_589_nm": 0.694, "abbe_number": null, "onset_of_direct_absorption_at_1_per_μm_eV": 0.73, "onset_above_band_gap_eV": 0.54, "onset_of_direct_absorption_at_10_per_μm_eV": 1.03, "direct_absorption_at_589_nm_per_μm": 66, "efficiency_of_an_ideal_solar_cell_0.5_μm_thick_by_direct_absorption_percent": 1.0}, "structure": {"cell": {"a": 6.247, "c": 17.586}, "sites": [["Fr", "4d", 0, 0.5, 0.25], ["Fr", "4e", 0, 0, 0.3919], ["Ga", "4e", 0, 0, 0.1163], ["Ga", "8i", 0.2914, 0, 0]], "relaxed_in": "r²SCAN", "starting_structure": "a guess, made by putting other elements into another crystal's structure, with its cell estimated from like compounds, by learned potentials and a fit to DFT's volumes"}, "ground_state": {"method": "r²SCAN", "program": "dft", "energy_above_hull_meV_per_atom": 10, "magnetic_order": "none"}, "notes_on_the_results": {"notes": ["Every transition is moved up by 0.18 eV, which without the coupling would make the least direct gap 0.36 eV, as in HSE06. The coupling leaves r²SCAN's least direct gap as it is. It widens r²SCAN's band gap by 0.01 eV, and the same change turns the 0.19 eV in HSE06 into 0.19 eV.", "Direct absorption that is under 1 per μm, but can still matter in a thick piece, begins at the least direct gap of 0.37 eV.", "Some polarisation reaches 1 per μm at 0.65 eV, and at 0.79 eV all of them do, a spread of 0.14 eV. By axis, it is first reached at 0.79 eV across c and 0.65 eV along c.", "Up to 7 eV, the mean ε₂, smoothed by 0.1 eV, has a peak of 25 at 1.9 eV.", "Light of 589 nm lies above the direct gap, so the index there is the real part of a complex one, which we haven't tested and which can change fast with the wavelength. The mean index doesn't rise from 656 nm to 486, where it is 4.43 and 2.90, so it has no Abbe number.", "Sunlight (AM1.5G) offers 69.0 mA/cm² above the band gap of 0.19 eV, of which a film 500 nm thick on a mirror, with no reflection at its front, absorbs 59.8 by direct transitions. With only the radiative loss of a perfect absorber with that gap, a film's efficiency would be 1.0%.", "Without the coupling, by the same functional and shift, absorption would reach 1 per μm at 0.73 eV, which is 0.54 eV above its band gap of 0.19 eV; the spread between polarisations would be 0.15 eV; at 589 nm the absorption would be 72 per μm and the index 3.95; a film's efficiency would be 0.9%.", "The onsets share the error of HSE06's gap. In our tests on 27 semiconductors to which it gave under 1 eV, HSE06 missed the measured gap by 0.2 eV on average.", "The remaining notes are on the crystal's structure and ground state.", "In r²SCAN, a gap as narrow as this crystal's is often half the real one, or less."]}, "run_times": {"this_property": ["r²SCAN single point (10 atoms, 32 k-points): 18 s on 4 vCPUs (Intel Xeon).", "HSE06 single point with band energies, 3 runs (10 atoms, 32 k-points): from 23 s (bands at 10 k-points) to 26 s (bands at 9 k-points) on 32 vCPUs (Intel Xeon), summing to 73 s.", "r²SCAN+SOC single point with band energies (10 atoms, 75 k-points, with a search for the band edges over many further k-points): 3.6 min on 16 vCPUs (Intel Xeon).", "r²SCAN+SOC ground state and band symmetries (10 atoms, 4×4×4 k-mesh): 1.7 min on 16 vCPUs (Intel Xeon).", "r²SCAN+SOC single point with independent-particle optics (10 atoms, 147 k-points, 3,969-point k-mesh for the optics, 118 empty bands): 31 min on 32 vCPUs (Intel Xeon).", "r²SCAN single point with independent-particle optics (10 atoms, 147 k-points, 3,969-point k-mesh for the optics, 59 empty bands): 4.9 min on 16 vCPUs (Intel Xeon).", "r²SCAN single point with independent-particle optics (10 atoms, 100 k-points, 59 empty bands, k·p interpolation between the k-points): 9.2 min on 4 vCPUs (Intel Xeon).", "Together these used 21 vCPU-hours."]}}